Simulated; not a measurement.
{"title": "The resistivity that dilute Au adds to Rh", "method": "Plane-wave PAW DFT in our DFT code, at 570 eV with a Fermi–Dirac smearing of 0.1 eV. In a small cell of 64 sites, r²SCAN relaxed each defect from one or more shaken starts with no symmetry, and the lowest end was searched for lower electronic and magnetic states in each functional but LAK, which is run without spin, and only where r²SCAN finds no moment. A moment that gains under 0.01 eV is dropped. That form, and up to two within 0.2 eV of it, were then relaxed with their symmetry held in a large cell of 216 sites at the crystal's own lattice, which chose between them. The resistivity is that of a lone defect in the infinite metal, to all orders in the large cell's self-consistent potential (on 4×4×4 k-points), and is averaged over its equivalent sites and orientations. One at.% is one defect for each 100 of the crystal's atoms. PBEsol, RPBE and LAK take the same structure, scaled to their own volume of the crystal. It's the cold, dilute limit, with no phonons, clusters or Kondo effect, and with no spin–orbit coupling unless that is named.", "our tests": "In our r²SCAN tests on about ten symmetric defects in six good metals, a denser mesh or a smearing of 0.04 eV changed the resistivity by at most 2%, and a cell of half the size by at most 4% (or 5% for one very weak scatterer). On 28 impurities' places, about twice as many fresh starts of the same kinds found nothing lower by more than about 0.01 eV, but other kinds of start often did. The functionals' spread is no bound on the error. Where H, B, C, N, O, F, P, S, Cl or Ar stands for a host atom, it was also searched from farther off that site. That found a lower form or pair at about one site in five, as their records say. Other guests had that search only in a few roomy hosts. About 600 of the searched sites also had a wider search in VASP, which led to a still lower form or pair at about 4% of them, so some of the rest probably have one too.", "lab check": "This method passed its lab check on elemental metals. The main method differed from the measured residual resistivities of 67 solutes and vacancies, in 12 elemental metals, by 30% on average, where our limit for passing is 35%. The 6 vacancies were off by a factor of 1.6 on average (5 too high), and the 12 solutes in cobalt by a factor of 1.6 on average (11 too low). The worst was a magnetic solute, too low by a factor of 4.9 in r²SCAN, but within a quarter in three other functionals. The main method differed from 6 less certain values, among them Ru's only two, by a factor of 2.3 on average. We found no measurement for Rh, Ir or a compound.", "host": {"formula": "Rh", "structure": "fcc", "space group": "Fm-3m (225)", "a, b and c in r²SCAN, Å": [3.802, 3.802, 3.802]}, "defects": [{"defect": "Au on the Rh site", "the added resistivity in the dilute limit, in µΩ·cm per at.%, as a mean over directions": {"r²SCAN": 1.42, "PBEsol": 1.38, "RPBE": 1.47, "LAK": 1.5}, "the methods' range, as % of their mean": 8, "that resistivity from the small cell, in r²SCAN": {"relaxed": 1.42, "with the host's atoms left on their sites": 1.18, "relaxed, with spin–orbit coupling": 1.49}, "the relaxed defect, in r²SCAN": {"nearest atoms' distances from it, Å (and those of their sites in the perfect crystal)": ["12 Rh at 2.73 (2.69)"], "largest move of a host atom, Å": 0.04, "swelling of the crystal at a fixed number of sites, Å³, from the stress": 3.8, "Bader charge, e": -0.27}, "search": {"starts": 1}}], "series": ["The resistivity of Au in place of an atom in conductors for wiring", "The resistivity of foreign atoms on the Rh site of Rh"], "structures, in r²SCAN": {"crystal": {"primitive vectors, Å": [[0.0, 1.9011, 1.9011], [1.9011, 0.0, 1.9011], [1.9011, 1.9011, 0.0]], "atoms, Å": ["Rh 0 0 0"], "supercell, in primitive vectors": [[6, 0, 0], [0, 6, 0], [0, 0, 6]]}, "Au on the Rh site": {"place in the crystal, Å": [0.0, 0.0, 0.0], "nearest atoms, from there": ["Au 0 0 0", "Rh 1.932 1.932 0", "Rh -1.932 -1.932 0", "Rh 1.932 0 1.932", "Rh 0 -1.932 1.932", "Rh -1.932 0 -1.932", "Rh 0 1.932 -1.932", "Rh 0 1.932 1.932", "Rh -1.932 0 1.932", "Rh -1.932 1.932 0", "Rh 0 -1.932 -1.932", "Rh 1.932 0 -1.932", "Rh 1.932 -1.932 0", "Rh 0 0 3.799", "Rh 0 3.799 0", "Rh -3.799 0 0", "Rh 3.799 0 0", "Rh 0 -3.799 0", "Rh 0 0 -3.799"]}}, "run_times": ["r²SCAN relaxation of the perfect crystal in our DFT code (1 atoms): 4 s on 8 vCPUs (AMD EPYC).", "r²SCAN relaxations from several starts, without symmetry, in our DFT code (64 atoms): 929 s on 16 vCPUs (Intel Xeon).", "r²SCAN search for lower electronic states in our DFT code (64 atoms): 585 s on 16 vCPUs (Intel Xeon 6975P-C).", "PBEsol stresses of the perfect crystal, for its volume, in our DFT code (1 atoms): 6 s on 8 vCPUs (AMD EPYC).", "PBEsol search for lower electronic states in our DFT code (64 atoms): 123 s on 16 vCPUs (AMD EPYC).", "RPBE stresses of the perfect crystal, for its volume, in our DFT code (1 atoms): 6 s on 8 vCPUs (AMD EPYC).", "RPBE search for lower electronic states in our DFT code (64 atoms): 222 s on 16 vCPUs (Intel Xeon).", "r²SCAN relaxation in our DFT code (216 atoms): 132 s on 16 vCPUs (Intel Xeon).", "r²SCAN residual resistivity in our DFT code, 3 runs (64 to 216 atoms): 36 to 960 s each on 16 vCPUs (AMD EPYC, Intel Xeon 6975P-C, Intel Xeon Platinum 8488C).", "PBEsol residual resistivity in our DFT code (216 atoms): 828 s on 16 vCPUs (AMD EPYC 9755).", "RPBE residual resistivity in our DFT code (216 atoms): 770 s on 16 vCPUs (Intel Xeon Platinum 8488C).", "LAK stresses of the perfect crystal, for its volume, in our DFT code (1 atoms): 7 s on 8 vCPUs (AMD EPYC).", "LAK residual resistivity in our DFT code (216 atoms): 1,054 s on 16 vCPUs (Intel Xeon Platinum 8488C).", "r²SCAN+SOC residual resistivity in our DFT code (64 atoms): 351 s on 16 vCPUs (AMD EPYC).", "r²SCAN single point on the perfect supercell in our DFT code, 2 runs (64 to 216 atoms): 8 to 53 s each on 16 vCPUs (AMD EPYC).", "PBEsol single point on the perfect supercell in our DFT code (216 atoms): 42 s on 16 vCPUs (AMD EPYC).", "RPBE single point on the perfect supercell in our DFT code (216 atoms): 40 s on 16 vCPUs (AMD EPYC).", "r²SCAN stresses of the perfect crystal, for its volume, in our DFT code (1 atoms): 9 s on 8 vCPUs (AMD EPYC)."]}